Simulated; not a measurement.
{"formula": "KCu6Cl12", "space_group": "R-3", "property": "magnetic ordering temperature, exchange couplings and magnons", "method": {"name": "r²SCAN linear response, with a classical Monte Carlo", "program": "The DFT code and UppASD 6.0.2"}, "notes": ["These values belong to the calculated collinear order, which may well not be the real one, and another order would have others.", "The spins are turned slightly, with all the electrons free to relax, and the energy is mapped on E = −Σ J e·e over pairs of unit vectors, so a positive J favours parallel spins.", "The response leaves out the U with which the crystal was relaxed.", "The Curie–Weiss temperature is much rougher than an ordering temperature, and can have the wrong sign where couplings compete.", "A coupling's neighbours are the number of such pairs that an atom of its first site has, on average.", "An element's sites are numbered as they come in the structure.", "The remaining notes are on the crystal's structure and ground state.", "r²SCAN+U+rVV10 can choose the wrong magnetic order, or give one to a crystal that really has none."], "caution": "Some of these results are doubtful; see the notes after them.", "values": {"curie_temperature_K": 60, "mean_field_temperature_K": 88, "curie_weiss_temperature_K": 88, "model_keeps_the_order": true, "magnon_bandwidth_meV": 86, "mean_spins_with_what_they_induce_μB": {"Cu": 0.83}, "chief_couplings": [{"pair": "Cu–Cu", "distance_Å": 3.27, "neighbours": 1, "J_meV": 5.26}, {"pair": "Cu–Cu", "distance_Å": 3.39, "neighbours": 1, "J_meV": 5.89}, {"pair": "Cu–Cu", "distance_Å": 4.38, "neighbours": 2, "J_meV": 0.74}, {"pair": "Cu–Cu", "distance_Å": 4.76, "neighbours": 2, "J_meV": 1.75}, {"pair": "Cu–Cu", "distance_Å": 4.89, "neighbours": 2, "J_meV": 1.23}, {"pair": "Cu–Cu", "distance_Å": 6.65, "neighbours": 2, "J_meV": 1.69}, {"pair": "Cu–Cu", "distance_Å": 10.04, "neighbours": 1, "J_meV": -1.02}]}, "structure": {"cell": {"a": 14.851, "c": 6.653}, "sites": [["K", "3a", 0, 0, 0], ["Cu", "18f", 0.0027, 0.4986, 0.2457], ["Cl", "18f", 0.0519, 0.8188, 0.3431], ["Cl", "18f", 0.053, 0.8171, 0.8454]], "relaxed_in": "r²SCAN+U+rVV10 (U = 3 eV on Cu)", "starting_structure": "a calculated one from the Alexandria database"}, "ground_state": {"method": "r²SCAN+U+rVV10", "program": "dft", "energy_above_hull_meV_per_atom": 28, "magnetic_order": "ferromagnetic", "kind_of_order_is_decided_in_this_method": false}, "notes_on_the_results": {"notes": ["An oxide or a halide without a gap is often a false metal, whose couplings can be far from the real crystal's.", "In this calculation it is a metal. The moments on Cl1 (0.17 μB) and Cl2 (0.16 μB) count as induced, and not as spins. Induced moments are by Hirshfeld's partitioning.", "All of one atom's couplings add up to: Cu +22.7 meV. The model fades them out between 12 and 24 Å, and each sum is of the faded ones, though the chief couplings are given whole.", "In the model this order is stable against every small turn, so no spiral, canting or other order lies lower.", "Moments this small change their size as they turn, which the model leaves out, so the temperatures may be wrong by a factor of two or more.", "The magnons are from linear spin-wave theory without anisotropy, and the stiffness D of ħω = Dq² is 120 meV Å², the geometric mean of three principal values that run from 110 to 150. That is an exchange stiffness A of 0.57 pJ/m. But the long waves depend too much on distant couplings for that to be given as a value. The higher magnons would be broadened by the electrons' spin flips. The model holds these small moments at a fixed size, so its magnons may be far off.", "The response is on a k-mesh of 250 points, with a smearing of 0.1 eV.", "A metal's distant couplings converge slowly. In our test on 142 metals of up to 16 atoms, by the force theorem, a k-mesh 1.5 times as fine, with the couplings faded out by 36 Å, changed the mean-field temperature by a median 1%. It changed those stiffnesses and magnon speeds that we would give as values by a median 3%, and one in ten by over 14%, and it reversed the order's stability against small turns in 9 of the metals.", "The remaining notes are on the crystal's structure and ground state.", "The magnetic order is undecided, since the lowest states are too close to rank with confidence.", "The ground state's Fermi level lies about 0.1 eV above a gap of about 0.9 eV, with 1 electron between them for every 19 atoms.", "The crystal comes out as a metal with its U, which suits insulators: a U favours moments, and an order of charges or orbitals that would open a gap can be missed."]}, "run_times": {"this_property": ["r²SCAN single point (19 atoms, 54 k-points, spin-polarised, light settings): 14 s on 16 vCPUs (AMD EPYC).", "r²SCAN single point with exchange couplings (19 atoms, 250 k-points, spin-polarised): 14 min on 16 vCPUs (Intel Xeon).", "UppASD, classical Heisenberg Monte Carlo temperature scan with the model's ground state and spin waves (6 spins and 2,493 couplings per cell, supercells of some thousands of spins): 6.3 min on 2 vCPUs (AMD EPYC).", "Together these used 4.0 vCPU-hours."]}}